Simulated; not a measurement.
{"material": "MoSSe (Se–Mo–S from the bottom) on MoSSe (S–Mo–Se from the bottom), parallel, at +2% biaxial strain", "series": ["MoSSe (Se–Mo–S from the bottom) on MoSSe (S–Mo–Se from the bottom), parallel: the biaxial strain changes"], "method": "Plane-wave PAW DFT in VASP, with static nuclei and a dipole correction, for a free-standing stack. It's relaxed in r²SCAN+rVV10 at 380 eV and 12×12 k-points, and again in each of rev-vdW-DF2, optB86b-vdW and LDA, on that method's own lattice. The lattice is the lone layer's, with the stated strain (positive is tensile). HSE06-D3(BJ) gives single points on the r²SCAN+rVV10 structures, at 350 eV and 9×9 k-points. Levels are generalised Kohn–Sham ones, on the mesh and the lines of symmetry, or for HSE06 on its mesh and at the main method's edges and valleys. Spin–orbit coupling is left out unless it's named, and starts with spin were tried in r²SCAN+rVV10. Each layer's type of structure is assumed, and it may never have been made in that form. The whole upper layer is shifted along the cell's long diagonal, and at each shift only its mean place in the plane is held. Each stacking keeps its symmetry, which in the hollows is threefold. Barriers and stresses are read from a Fourier series through those energies and slopes. Real bilayers switch by moving their walls, so the barrier gives no coercive field. The FFT grids are set by hand, so that compared runs share them, and VASP warns wherever one is under its accurate size.", "definitions": "In the eclipsed stacking the facing anions lie over each other, and the hollow ones are a third and two thirds of the cell's long diagonal from it. A stacking's letters are its planes' sites from the bottom, with capitals for the anions and a space between layers. Two layers are parallel if the sites run the same way from the first plane of each to its second. The binding energy is against the layers alone on the same lattice, per area of one interface, and a spacing is between the facing planes of atoms. The potential's step is the electrostatic potential in the vacuum above less that below, and so is positive where the dipole points up. An electron's vacuum level is that much higher below than above. The polarisation is the dipole per area, which is ε₀ times the step. The moved electrons are those that cross the middle of a gap as the layers are put together.", "known_errors": ["Against measurements, r²SCAN+rVV10's mean absolute error, as a share of their mean, is 16% for the steps of BN's and four dichalcogenides' parallel stacks of 2 to 6 layers (chiefly Wang et al., arXiv:2108.07659, and Cao et al., arXiv:2407.20303; 14 values, mostly too low; 18% in changes between like cases, with 13 of 16 the right way; mark met); 2.8% for a BN bilayer's steps up to 1.7 GPa (arXiv:2609.30491; 5 values, mostly too high; 13% in changes between like cases, with 10 of 10 the right way; mark met); 6% for the splittings at K between the layers of WSe₂ (2 values; 36% in changes between like cases, with 1 of 1 the right way; mark met); 7% for bilayers' shear modes (10 values, mostly too low; 29% in changes between like cases, with 4 of 4 the right way; mark met); 6% for their breathing modes (7 values, mostly too low; 48% in changes between like cases, with 5 of 5 the right way; mark met); 51% for a shear wall's width in WS₂ (Weston et al., arXiv:1911.12664, who don't define it; 1 value, too high; mark missed); 0.3% for hexagonal layers' lattice constants, against their bulk crystals' (11 values, mostly too high; 2.2% in changes between like cases, with 53 of 53 the right way; mark met); 1.6% for the distances between layers' middles, against their bulk crystals' (13 values, mostly too high; 3.4% in changes between like cases, with 67 of 67 the right way; mark met). The marks are our own, and were set beforehand.", "Barriers and binding energies weren't checked against measurements. In an early sample of these bilayers, the bridge's energy differs from the RPA's by 6% (40 cases, and 30% at worst) in r²SCAN+rVV10, and by 77% (40 cases, mostly above, and 124% at worst) in HSE06-D3(BJ). Neither the RPA nor HSE06-D3(BJ) has its own spacings, on which that energy depends steeply.", "The LDA has no long-range dispersion. Its binding energies in an early sample of bilayers differ from r²SCAN+rVV10's by 34% (144 cases, mostly below, and 50% at worst).", "In an early sample, Quantum ESPRESSO differs from VASP by 7% (47 cases, mostly below, and at worst −9.9 against +1.9 mV) in the step, and 11% (56 cases, mostly below, and 18% at worst) in the bridge's energy. Each such percentage is the sum of the differences' sizes over the sum of the values'. A later case can differ by more than the sample's worst.", "A Janus layer's own step differs between the codes through Quantum ESPRESSO's potentials, which were made for PBE. In one MoSSe layer its step is 11% under VASP's with PseudoDojo's and 5% over with SG15's, while harder potentials move VASP's by under 2%.", "Band edges and gaps weren't checked against measurements. These methods' gaps, HSE06's included, are usually under a free layer's quasiparticle gap."], "layers_from_the_bottom": [{"layer": "MoSSe (S–Mo–Se from the bottom)", "structure": "trigonal prismatic (H)", "r²SCAN+rVV10": {"own_lattice_constant_A": 3.236, "strain_percent": 2.0, "size_of_its_own_step_V": 0.723}}, {"layer": "MoSSe (Se–Mo–S from the bottom)", "structure": "trigonal prismatic (H)", "r²SCAN+rVV10": {"own_lattice_constant_A": 3.236, "strain_percent": 2.0, "size_of_its_own_step_V": 0.723}}], "symmetry": "The two hollow stackings are each other's mirror images, with the same energy and opposite dipoles. So only the first is listed, and the bridge and the eclipsed stacking have no vertical dipole.", "lattice_constant_A": {"r²SCAN+rVV10": 3.3, "rev-vdW-DF2": 3.292, "optB86b-vdW": 3.29, "LDA": 3.245}, "binding_energy_in_the_lower_hollow_meV_per_A2": {"r²SCAN+rVV10": 20.64, "LDA": 12.78}, "stackings": {"first hollow": {"sites": "AbA BcB", "spacing_A": {"r²SCAN+rVV10": 3.275, "rev-vdW-DF2": 3.173, "optB86b-vdW": 3.185, "LDA": 3.054}, "potential's_step_mV": {"r²SCAN+rVV10": -42.7, "rev-vdW-DF2": -48.3, "optB86b-vdW": -46.0, "LDA": -61.8, "HSE06-D3(BJ)": -41.3}, "upward_force_left_on_the_upper_layer_eV_per_A_per_cell": {"HSE06-D3(BJ)": -0.145}, "electrons_moved_up_1e12_per_cm2": {"r²SCAN+rVV10": [1.3]}, "rise_of_the_mean_potential_at_the_atoms_between_the_layers_mV": {"r²SCAN+rVV10": -41.0, "rev-vdW-DF2": -45.6, "rev-vdW-DF2 with spin–orbit coupling": -45.6, "optB86b-vdW": -43.6, "LDA": -58.0, "HSE06": -39.9}, "shear_mode_of_rigid_layers_per_cm": {"r²SCAN+rVV10": 17.9, "optB86b-vdW": 19.2, "LDA": 21.9}, "breathing_mode_of_rigid_layers_per_cm": {"r²SCAN+rVV10": 31.1, "rev-vdW-DF2": 32.3, "optB86b-vdW": 31.9, "LDA": 33.0}, "gap_eV": {"r²SCAN+rVV10": 1.019, "rev-vdW-DF2": 1.026, "rev-vdW-DF2 with spin–orbit coupling": 1.01, "optB86b-vdW": 1.045, "LDA": 1.065, "HSE06": 1.392}, "valence_and_conduction_edges_against_the_vacuum_above_eV": {"r²SCAN+rVV10": [-5.933, -4.914], "rev-vdW-DF2": [-5.959, -4.933], "rev-vdW-DF2 with spin–orbit coupling": [-5.951, -4.941], "optB86b-vdW": [-5.921, -4.877], "LDA": [-5.921, -4.856], "HSE06": [-6.179, -4.788]}, "their_places": {"r²SCAN+rVV10": ["Γ, with 44% and 56% on the layers from the bottom", "K, with 100% and 0% on the layers from the bottom"], "rev-vdW-DF2 with spin–orbit coupling": ["Γ, with 44% and 56% on the layers from the bottom", "K, with 100% and 0% on the layers from the bottom"], "HSE06": ["Γ, with 44% and 56% on the layers from the bottom", "K, with 100% and 0% on the layers from the bottom"]}, "splitting_of_the_top_two_filled_levels_at_K_meV": {"r²SCAN+rVV10": 48.0, "rev-vdW-DF2": 56.0, "rev-vdW-DF2 with spin–orbit coupling": 57.0, "optB86b-vdW": 53.0, "LDA": 74.0, "HSE06": 47.0}}, "bridge": {"sites": "midway between the hollows", "energy_over_the_first_hollow_meV_per_cell": {"r²SCAN+rVV10": 14.63, "LDA": 19.78, "HSE06-D3(BJ)": 27.85}, "spacing_A": {"r²SCAN+rVV10": 3.385, "LDA": 3.203}, "upward_force_left_on_the_upper_layer_eV_per_A_per_cell": {"HSE06-D3(BJ)": -0.133}}, "eclipsed": {"sites": "AbA AbA", "energy_over_the_first_hollow_meV_per_cell": {"r²SCAN+rVV10": 69.54, "LDA": 72.26, "HSE06-D3(BJ)": 129.85}, "spacing_A": {"r²SCAN+rVV10": 3.886, "rev-vdW-DF2": 3.801, "optB86b-vdW": 3.805, "LDA": 3.813}, "upward_force_left_on_the_upper_layer_eV_per_A_per_cell": {"HSE06-D3(BJ)": -0.105}}}, "sliding_between_the_hollows": {"change_in_the_step_from_the_first_to_the_second_mV": {"r²SCAN+rVV10": 85.3, "rev-vdW-DF2": 96.6, "optB86b-vdW": 92.0, "LDA": 123.5, "HSE06-D3(BJ)": 82.7}, "half_the_change_in_polarisation_pC_per_m": {"r²SCAN+rVV10": 0.378, "rev-vdW-DF2": 0.428, "optB86b-vdW": 0.407, "LDA": 0.547, "HSE06-D3(BJ)": 0.366}, "methods_agree_on_that_change's_sign": "yes", "barrier_from_the_lower_hollow_meV_per_cell": {"r²SCAN+rVV10": 14.63, "LDA": 19.78}, "barrier_from_the_lower_hollow_meV_per_A2": {"r²SCAN+rVV10": 1.551, "LDA": 2.169}, "largest_shear_stress_out_of_the_lower_hollow_MPa": {"r²SCAN+rVV10": 412.0, "LDA": 593.0}}, "lone_wall_between_opposite_domains": {"model": "These are worked out from each method's sliding curve and the layer's stiffness, by the continuum Frenkel–Kontorova model of two flat sheets that share the strain, and not from a cell with a wall in it. A shear wall runs along the slip, and a tensile one across it. The width is the slip over its steepest gradient.", "layer's_C11_and_C12_N_per_m": {"r²SCAN+rVV10": [114.5, 28.1], "rev-vdW-DF2": [108.7, 25.1], "optB86b-vdW": [109.5, 25.3], "LDA": [116.5, 26.4]}, "shear_wall's_energy_eV_per_nm": {"r²SCAN+rVV10": 0.823, "optB86b-vdW": 0.86, "LDA": 0.987}, "shear_wall's_width_nm": {"r²SCAN+rVV10": 3.97, "optB86b-vdW": 3.69, "LDA": 3.37}, "tensile_wall's_energy_eV_per_nm": {"r²SCAN+rVV10": 1.34, "optB86b-vdW": 1.387, "LDA": 1.588}, "tensile_wall's_width_nm": {"r²SCAN+rVV10": 6.47, "optB86b-vdW": 5.96, "LDA": 5.42}}, "r²SCAN+rVV10_along_the_long_diagonal": {"shift_from_the_eclipsed_stacking_A": [0.0, 0.953, 1.905, 2.382, 2.858], "energy_meV_per_cell": [69.54, 43.7, 0.0, 8.34, 14.63], "spacing_A": [3.886, 3.625, 3.275, 3.331, 3.385], "potential's_step_mV": [0.0, -6.8, -42.7, -27.4, 0.0]}, "r²SCAN+rVV10_structure_in_the_first_hollow": {"cell_A": [[2.8581, -1.6501, 0.0], [2.8581, 1.6501, 0.0], [0.0, 0.0, 24.0]], "fractional_positions": {"S": "0.0000 0.0000 0.2993; 0.3333 0.3333 0.7007", "Mo": "0.3333 0.3333 0.3620; 0.6667 0.6667 0.6379", "Se": "0.0000 0.0000 0.4318; 0.3333 0.3333 0.5682"}}, "run_times": ["r²SCAN+rVV10 relaxation in VASP, 8 runs (3 to 6 atoms): 48 to 319 s each on 8 vCPUs (AMD EPYC).", "r²SCAN+rVV10 relaxation in VASP, 4 runs (6 atoms): 199 to 285 s each on 16 vCPUs (AMD EPYC, Intel Xeon).", "r²SCAN+rVV10 single point and bands in VASP (6 atoms): 127 s on 16 vCPUs (Intel Xeon).", "r²SCAN+rVV10 single points in VASP (6 atoms): 453 s on 8 vCPUs (AMD EPYC).", "rev-vdW-DF2 relaxation in VASP, 10 runs (3 to 6 atoms): 24 to 255 s each on 8 vCPUs (AMD EPYC, Intel Xeon).", "rev-vdW-DF2 single point and bands in VASP (6 atoms): 62 s on 8 vCPUs (Intel Xeon).", "rev-vdW-DF2 single point and bands with spin–orbit coupling in VASP (6 atoms): 244 s on 16 vCPUs (AMD EPYC).", "rev-vdW-DF2 single points in VASP (6 atoms): 183 s on 8 vCPUs (Intel Xeon).", "optB86b-vdW relaxation in VASP, 10 runs (3 to 6 atoms): 31 to 311 s each on 8 vCPUs (AMD EPYC, Intel Xeon).", "optB86b-vdW single point and bands in VASP (6 atoms): 128 s on 8 vCPUs (AMD EPYC).", "optB86b-vdW single points in VASP (6 atoms): 139 s on 8 vCPUs (AMD EPYC).", "LDA relaxation in VASP, 10 runs (3 to 6 atoms): 28 to 224 s each on 8 vCPUs (AMD EPYC, Intel Xeon).", "LDA single point and bands in VASP (6 atoms): 50 s on 8 vCPUs (Intel Xeon).", "LDA single points in VASP (6 atoms): 166 s on 8 vCPUs (AMD EPYC).", "HSE06-D3(BJ) single point in VASP, 3 runs (6 atoms): 582 to 1,157 s each on 32 vCPUs (AMD EPYC, Intel Xeon).", "r²SCAN+rVV10 single points with spin in VASP (6 atoms): 416 s on 8 vCPUs (AMD EPYC).", "r²SCAN+rVV10 single points of the layers, together and alone, in VASP (6 atoms): 194 s on 8 vCPUs (AMD EPYC)."]}